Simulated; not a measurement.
{"formula": "C5H8N2O5", "space_group": "P-1", "property": "refractive index and optical absorption", "method": {"name": "r²SCAN+rVV10 by independent particles, moved to HSE06's gap, without excitons, local fields, phonons or spin–orbit coupling", "program": "dft", "known_error": "In our tests on three crystals of molecules or rare-gas atoms the refractive index was 6 to 9% too high, partly because their relaxed cells are denser than the measured ones."}, "notes": ["Local fields, which are strong in a molecule or a molecular ion, would lower the index most along its bonds, and can halve the birefringence, though they hardly changed a carbonate's.", "The onsets rest on HSE06's gap, which is too narrow in such crystals, and leave out excitons, which lower a real edge and so take back much of that error, or reverse it. In our two tests, that gap lay 0.3 and 0.4 eV above the measured edge of absorption.", "The remaining notes are on the crystal's structure and ground state.", "In a crystal of molecules, the gap in r²SCAN+rVV10 was typically 35 to 45% narrower than by G₀W₀ in our tests."], "structure": {"cell": {"a": 6.292, "b": 7.448, "c": 7.753, "alpha": 72.41, "beta": 80.93, "gamma": 76.26}, "sites": [["C", "2i", 0.0631, 0.3199, 0.344], ["C", "2i", 0.1736, 0.6779, 0.586], ["C", "2i", 0.3042, 0.3477, 0.7957], ["C", "2i", 0.3049, 0.7985, 0.8969], ["C", "2i", 0.3233, 0.5575, 0.7366], ["H", "2i", 0.1397, 0.7804, 0.1471], ["H", "2i", 0.2046, 0.823, 0.5373], ["H", "2i", 0.2097, 0.6118, 0.4739], ["H", "2i", 0.2146, 0.5396, 1.0128], ["H", "2i", 0.2409, 0.9918, 0.0428], ["H", "2i", 0.341, 0.1526, 0.313], ["H", "2i", 0.3622, 0.1234, 0.7092], ["H", "2i", 0.4933, 0.5626, 0.6801], ["O", "2i", 0.1337, 0.4678, 0.2724], ["O", "2i", 0.1856, 0.1466, 0.3644], ["O", "2i", 0.2474, 0.2651, 0.9519], ["O", "2i", 0.3586, 0.2675, 0.6614], ["O", "2i", 0.3971, 0.9027, 0.7584], ["N", "2i", 0.2381, 0.854, 0.0496], ["N", "2i", 0.2732, 0.6272, 0.896]], "relaxed_in": "r²SCAN+rVV10", "starting_structure": "a measured one from the Crystallography Open Database"}, "values": {"refractive_index_at_long_wavelengths": 1.62, "electronic_permittivity": 2.62, "refractive_index_at_589_nm": 1.63, "refractive_index_at_589_nm_by_polarisation": {"at 26° from a": 1.52, "at 32° from c": 1.66, "at 37° from b": 1.71}, "birefringence_at_long_wavelengths": 0.183, "birefringence_at_589_nm": 0.191, "abbe_number": 57, "onset_of_direct_absorption_at_1_per_μm_eV": 5.97, "onset_above_band_gap_eV": 0.03, "onset_of_direct_absorption_at_10_per_μm_eV": 7.27, "direct_absorption_at_589_nm_per_μm": 0, "efficiency_of_an_ideal_solar_cell_0.5_μm_thick_by_direct_absorption_percent": 0.0}, "ground_state": {"method": "r²SCAN+rVV10", "program": "dft", "energy_above_hull_meV_per_atom": 107, "magnetic_order": "none"}, "notes_on_the_results": {"notes": ["Every transition is moved up by 1.17 eV, which makes the least direct gap 5.96 eV, as in HSE06. The band gap in HSE06 is 5.94 eV, and without phonons nothing is absorbed between the two.", "The transition across r²SCAN+rVV10's least direct gap, at Γ, is weak: its Kane energy 2|p|²/m is 0.14 eV, as a mean over polarisations. The first transition at that point whose mean Kane energy is 1 eV or more lies 1.37 eV higher.", "Some polarisation reaches 1 per μm at 5.96 eV, and at 6.27 eV all of them do, a spread of 0.31 eV. The first polarisation lies at 33° from b and the last at 50° from a, 27° apart. In between, the strongest absorption falls back to 0.95 per μm, at 6.16 eV.", "Up to 13 eV, the mean ε₂, smoothed by 0.1 eV, has peaks of 2.8 at 7.6 eV, 2.6 at 8.0 eV, 2.8 at 8.5 eV and 1.5 at 9.8 eV.", "The remaining notes are on the crystal's structure and ground state.", "Its volume ends 6% smaller than in the measured structure from which it began. The calculation leaves out thermal and zero-point expansion."]}, "run_times": {"this_property": ["HSE06 single point with band energies (40 atoms, 3×3×3 k-mesh, bands at 7 k-points): 18 s on 16 vCPUs (AMD EPYC).", "r²SCAN+rVV10 single point with independent-particle optics (40 atoms, 60 k-points, 156 bands, k·p interpolation between the k-points): 28 s on 16 vCPUs (AMD EPYC).", "r²SCAN+rVV10 single point with independent-particle optics (40 atoms, 60 k-points, 1 k-point for the optics, 62 empty bands): 19 s on 16 vCPUs (Intel Xeon).", "Together these used 17 vCPU-minutes."]}}